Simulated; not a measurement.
{"formula": "La2NiMnO6", "space_group": "P2_1/c", "property": "band gap", "method": {"name": "HSE06, without phonons or spin–orbit coupling", "program": "dft", "known_error": "In our tests on 44 magnetic insulators of 3d metals, HSE06 missed the measured gap, mostly an edge of absorption, by 0.7 eV on average, and was usually too wide."}, "notes": ["The least direct gap is taken within one spin.", "Excitations within a partly filled d shell can absorb light far below this gap.", "Coordinates of k are in the reciprocal axes of the conventional cell.", "The remaining notes are on the crystal's structure and ground state.", "r²SCAN+U can choose the wrong magnetic order, or give one to a crystal that really has none."], "values": {"band_gap_eV": 2.69, "gap_type": "indirect", "valence_top_at": "zone-boundary point k = (0.5, 0, 0)", "conduction_bottom_at": "Γ", "least_direct_gap_eV": 3.34, "least_direct_gap_at": "zone-boundary point k = (0.5, 0, 0)", "sizes_of_the_largest_moments_within_atomic_spheres_μB": {"Mn": 2.72, "Ni": 1.67}}, "measured": ["The measured optical gap is 1.42 eV, assuming direct allowed transitions, at an unstated temperature, from a Tauc plot of absorption, on a polycrystal, taken here to be of the form with space group P2_1/c (Nasir et al., arXiv:1808.00170, 2018).", "A measured optical gap includes the effect of vibrations, which usually narrow it, by as much as 1 eV in the widest gaps. The exciton's binding lowers it too, and only some calculations include that. It can lie above a calculated one where the gap is indirect or forbidden, or where it is read from a Tauc plot, which depends on the kind of transition that is assumed.", "Measured: band gap 1.42 eV (monoclinic B-site ordered double perovskite, ceramic, UV-visible absorption).", "Measured: band gap 1.4 eV.", "Measured on La2NiMnO6 (double perovskite): ordered moment 3 μB (ceramic, for Mn, neutron diffraction).", "Measured on La2NiMnO6 (double perovskite): ordered moment 1.9 μB (ceramic, for Ni, neutron diffraction)."], "structure": {"cell": {"a": 5.51, "b": 5.472, "c": 9.492, "beta": 125.33}, "sites": [["La", "4e", 0.2546, 0.0223, 0.7498], ["Ni", "2a", 0, 0, 0], ["Mn", "2d", 0.5, 0, 0.5], ["O", "4e", 0.1911, 0.0081, 0.2585], ["O", "4e", 0.2708, 0.7181, 0.036], ["O", "4e", 0.3199, 0.2324, 0.0362]], "relaxed_in": "r²SCAN+U (U = 2.4 eV on Ni and 1.7 eV on Mn)", "starting_structure": "a calculated one from the Materials Project"}, "ground_state": {"method": "r²SCAN+U", "program": "dft", "energy_above_hull_meV_per_atom": 0, "band_gap_eV": 1.79, "magnetic_order": "ferromagnetic"}, "notes_on_the_results": {"notes": ["Both edges belong to the majority spin."]}, "run_times": {"this_property": ["HSE06 single point with band energies (20 atoms, 32 k-points, bands at 3 k-points, spin-polarised): 54 s on 16 vCPUs (AMD EPYC)."]}}